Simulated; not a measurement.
{"formula": "Hf6C3ON2", "space_group": "C2/m", "property": "orbital make-up of the electronic states", "method": {"name": "r²SCAN, with Löwdin's projections of the states", "program": "our DFT code", "known_error": "In our tests on 61 crystals, our DFT code and VASP agreed within 0.05 eV on a centre and 1 point on a share nine times in ten, but another choice of orbitals often changes a share by 10 to 60% of itself, and typically moves a centre by 0.1 eV, or by 0.3 for an early metal's d and 0.7 for a metal's p."}, "notes": ["Our DFT code projects the states on free atoms' orbitals, made orthogonal by Löwdin's method, and our own script averages over energy, so counts and shares are approximate.", "A shell's centre is the mean energy of the middle 80% of its filled states, over all its element's atoms, and its marks are the means around their 10% and 90% points. Its count includes its share of the bonds, so a formally empty shell has one too.", "What a shell has below the lowest energy that is counted, as in the 2s bands of N, O and F, is left out, so its count can be short.", "Energies are from the Fermi level, and states are counted down to −12 eV. A shell may have gaps between its marks, so its centre is a mean and needn't be a level. Weight in a distant band can pull a mark far out, and the centre too.", "Densities of states are of both spins, and are converged to about 5%, except beside narrow peaks and in dips. Those at the Fermi level are averaged over about 0.1 eV, so beside a steep edge they take in its tail.", "The rest of the states lies in shells that aren't named, such as most elements' outer s, or in no orbital, as between the atoms. Most metals' empty p shells aren't projected on, so their neighbours' counts and shares take in part of that weight.", "These states are calculated without spin–orbit coupling, which would split Hf 5d."], "values": {"filled_shells": {"Hf 5d": {"electrons_per_atom": 2.5, "centre_eV": -4.44, "lower_mark_eV": -8.9, "upper_mark_eV": -0.9}, "C 2p": {"electrons_per_atom": 3.4, "centre_eV": -4.05, "lower_mark_eV": -6.0, "upper_mark_eV": -2.7}, "O 2p": {"electrons_per_atom": 4.9, "centre_eV": -7.08, "lower_mark_eV": -8.0, "upper_mark_eV": -4.6}, "N 2p": {"electrons_per_atom": 4.2, "centre_eV": -5.35, "lower_mark_eV": -6.9, "upper_mark_eV": -3.2}}, "states_at_the_fermi_level_per_eV_per_atom": 0.22, "mean_states_per_eV_per_atom_in_ranges_from_the_fermi_level": {"−1.5 to 0 eV": 0.18, "−0.3 to 0 eV": 0.2, "0 to 0.3 eV": 0.23, "0 to 1.5 eV": 0.29}, "shares_at_the_fermi_level_percent": {"Hf 5d": 78, "C 2p": 8, "N 2p": 7, "O 2p": 3, "the rest": 4}, "states_at_the_fermi_level_per_eV_per_atom_of_its_element": {"Hf 5d": 0.34, "C 2p": 0.073, "O 2p": 0.077, "N 2p": 0.095}}, "structure": {"cell": {"a": 14.162, "b": 3.24, "c": 6.505, "beta": 103.49}, "sites": [["Hf", "4i", 0.1669, 0, 0.0853], ["Hf", "4i", 0.1717, 0, 0.5831], ["Hf", "4i", 0.4984, 0, 0.7646], ["C", "2a", 0, 0, 0], ["C", "4i", 0.3343, 0, 0.6657], ["O", "2c", 0, 0, 0.5], ["N", "4i", 0.3355, 0, 0.1711]], "relaxed_in": "r²SCAN", "starting_structure": "a calculated one from the Alexandria database"}, "ground_state": {"method": "r²SCAN", "program": "our DFT code", "energy_above_hull_meV_per_atom": 38, "magnetic_order": "none"}, "notes_on_the_results": {"notes": ["Within 1.5 eV of the Fermi level the density of states, per eV and atom and averaged over about 0.1 eV, is highest (0.36) at the upper end of that range. Within 1.5 eV of the Fermi level it is lowest (0.11) at the lower end of that range."]}, "run_times": {"this_property": ["Our DFT code, r²SCAN single point with density of states (12 atoms, 726 k-points, 4,851-point k-mesh for the density of states): 1.8 min on 16 vCPUs (AMD EPYC)."]}}